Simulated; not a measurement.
{"formula": "P2Te2O9", "space_group": "Cc", "property": "electronic permittivity and Born charges", "method": {"name": "HSE06 perturbation theory, with the ions held, on the structure from r²SCAN", "program": "dft", "known_error": "In our tests of HSE06 on 19 crystals without moments, the electronic permittivity was typically 2% from the measured one, and at worst 35% too low."}, "notes": ["The indices and the reflectance, at normal incidence, hold well below the gap and above the vibrations, and the polarisability is by Clausius and Mossotti's relation. A single permittivity is a mean over directions, and the single index and the reflectance follow from the mean electronic permittivity. The principal indices are listed lowest first, and the birefringence is their spread.", "Tensors have x along a and y in the plane of a and b, and a Born tensor is that of the atom at its site's listed position, with a row for each direction of the field. An element's sites are numbered in the structure's order.", "The structure's stability wasn't tested in HSE06.", "The values leave out spin–orbit coupling.", "The remaining notes are on the crystal's structure and ground state.", "The gap in r²SCAN is typically 20 to 30% too narrow, by our tests.", "With spin–orbit coupling a gap in r²SCAN is usually too narrow, so it needn't be nearer the real one than the gap without."], "values": {"electronic_permittivity": 3.52, "refractive_index": 1.88, "principal_refractive_indices": [1.828, 1.867, 1.932], "birefringence": 0.103, "reflectance_below_the_gap": 0.093, "electronic_polarisability_Å3_per_formula_unit": 18.7, "electronic_permittivity_tensor": [[3.7, 0, -0.1], [0, 3.49, 0], [-0.1, 0, 3.37]], "born_charges_e": [{"site": "P1", "mean": 4.37, "tensor": [[4.64, -0.84, 0.61], [0.31, 4.69, 1.62], [-0.13, -1.25, 3.79]]}, {"site": "P2", "mean": 4.11, "tensor": [[4.86, -0.72, -1.5], [-0.38, 3.6, -0.54], [-0.23, 1.09, 3.87]]}, {"site": "Te1", "mean": 5.19, "tensor": [[6.46, 0.28, 0.28], [-0.22, 5.46, -0.8], [-0.01, -0.29, 3.66]]}, {"site": "Te2", "mean": 5.39, "tensor": [[4.86, 0.8, -0.66], [1.07, 4.94, 0.42], [-0.52, 0.46, 6.37]]}, {"site": "O1", "mean": -2.22, "tensor": [[-1.32, 0.6, -0.64], [0.44, -3.11, 1.08], [-0.56, 1.57, -2.23]]}, {"site": "O2", "mean": -2.03, "tensor": [[-2.06, -0.15, 1.87], [-0.13, -0.93, 0.57], [1.06, 0.3, -3.11]]}, {"site": "O3", "mean": -2.15, "tensor": [[-2.48, 0.77, 1.22], [0.56, -2.03, -0.56], [1.17, -1.07, -1.94]]}, {"site": "O4", "mean": -2.14, "tensor": [[-1.22, -0.34, -0.78], [-0.37, -2.1, -1.39], [-0.44, -0.94, -3.1]]}, {"site": "O5", "mean": -2.07, "tensor": [[-2.99, 1.44, -0.44], [1.55, -2.02, -0.03], [-0.17, 0.18, -1.21]]}, {"site": "O6", "mean": -2.19, "tensor": [[-3.18, 1.23, 0.22], [1.61, -1.99, -0.13], [0.14, -0.27, -1.38]]}, {"site": "O7", "mean": -2.1, "tensor": [[-3.05, 1.41, -0.02], [1.12, -2.05, -0.03], [0.2, -0.52, -1.21]]}, {"site": "O8", "mean": -2.3, "tensor": [[-3.36, 1.62, 0.27], [1.19, -2.25, 0.08], [-0.15, 0.42, -1.29]]}, {"site": "O9", "mean": -1.86, "tensor": [[-1.16, 0.48, -0.44], [0.43, -2.21, 1.23], [-0.36, 1.21, -2.21]]}]}, "measured": ["The measured birefringence is 0.1061, for light of 1,013.98 nm, from the refractive indices, on a single crystal (Dong et al., Crystal Growth & Design, 2018).", "Measured: size of the birefringence 0.1379 (at 404.66 nm, from measured refractive indices)."], "structure": {"cell": {"a": 5.373, "b": 13.675, "c": 9.606, "beta": 103.4}, "sites": [["P", "4a", 0, 0.0971, 0], ["P", "4a", 0.0588, 0.1832, 0.5913], ["Te", "4a", 0.0252, 0.4697, 0.0574], ["Te", "4a", 0.256, 0.2104, 0.2947], ["O", "4a", 0.0051, 0.2039, 0.9519], ["O", "4a", 0.0103, 0.1909, 0.4268], ["O", "4a", 0.0411, 0.2831, 0.6618], ["O", "4a", 0.0736, 0.0934, 0.1651], ["O", "4a", 0.1932, 0.0352, 0.9415], ["O", "4a", 0.2297, 0.4455, 0.4416], ["O", "4a", 0.3296, 0.1407, 0.6469], ["O", "4a", 0.3566, 0.3842, 0.1314], ["O", "4a", 0.4754, 0.1082, 0.3872]], "relaxed_in": "r²SCAN", "starting_structure": "a measured one from the Crystallography Open Database"}, "ground_state": {"method": "r²SCAN", "program": "dft", "energy_above_hull_meV_per_atom": 0, "magnetic_order": "none"}, "run_times": {"this_property": ["HSE06 single point (26 atoms, 12 k-points): 30 s on 16 vCPUs (AMD EPYC).", "HSE06 DFPT permittivity and Born charges with their ground state (26 atoms, 12 k-points): 9.4 min on 16 vCPUs (AMD EPYC).", "Together these used 2.6 vCPU-hours."]}}